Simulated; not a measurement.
{"formula": "LaFeWO6", "space_group": "Pc", "property": "refractive index and optical absorption", "method": {"name": "r²SCAN+U by independent particles, moved to HSE06's gap, without excitons, local fields, phonons or spin–orbit coupling", "program": "dft", "known_error": "We have no test on magnets, and in our tests on 54 other crystals with direct gaps over 1.2 eV, it missed the refractive index measured below the gap by 3% on average."}, "notes": ["In a magnet one shift for all transitions is crude, and those within an ion's own shell, which colour many such crystals, are missing. If p, d or f levels of W form a band edge, spin–orbit coupling mixes them, which can brighten a weak or forbidden transition, though not one that parity forbids. r²SCAN+U misplaces the f levels of La, so the transitions from or to them are unreliable.", "The onsets share the error of HSE06's gap. In our tests on 44 magnetic insulators of 3d metals, HSE06 missed the measured gap, mostly an edge of absorption, by 0.7 eV on average, and was usually too wide.", "The remaining notes are on the crystal's structure and ground state.", "In our tests on oxides, the gap in r²SCAN with a U missed measured ones by 0.5 eV on average, and was about as often too wide as too narrow.", "r²SCAN+U can choose the wrong magnetic order, or give one to a crystal that really has none."], "values": {"refractive_index_at_long_wavelengths": 2.27, "electronic_permittivity": 5.16, "refractive_index_at_589_nm": 2.38, "refractive_index_at_589_nm_by_polarisation": {"at 43° from c": 2.38, "at 42° from b": 2.38, "at 25° from a": 2.39}, "birefringence_at_long_wavelengths": 0.015, "birefringence_at_589_nm": 0.018, "abbe_number": 14, "onset_of_direct_absorption_at_1_per_μm_eV": 3.36, "onset_above_band_gap_eV": 0.11, "onset_of_direct_absorption_at_10_per_μm_eV": 3.63, "direct_absorption_at_589_nm_per_μm": 0, "efficiency_of_an_ideal_solar_cell_0.5_μm_thick_by_direct_absorption_percent": 1.9}, "structure": {"cell": {"a": 5.471, "b": 5.506, "c": 9.476, "beta": 125.25}, "sites": [["La", "2a", 0, 0.2226, 0], ["Fe", "2a", 0.2465, 0.2531, 0.7495], ["W", "2a", 0.7444, 0.2577, 0.25], ["O", "2a", 0.0251, 0.0243, 0.2733], ["O", "2a", 0.4365, 0.4691, 0.2135], ["O", "2a", 0.4831, 0.0071, 0.7191], ["O", "2a", 0.5638, 0.2574, 0.0038], ["O", "2a", 0.9342, 0.2438, 0.4911], ["O", "2a", 0.9882, 0.4756, 0.7796]], "relaxed_in": "r²SCAN+U (U = 2.5 eV on Fe and 3 eV on W)", "starting_structure": "a calculated one from the Alexandria database"}, "ground_state": {"method": "r²SCAN+U", "program": "dft", "energy_above_hull_meV_per_atom": 116, "magnetic_order": "antiferromagnetic"}, "notes_on_the_results": {"notes": ["Every transition is moved up by 0.89 eV, which makes the least direct gap 3.28 eV, as in HSE06. The band gap in HSE06 is 3.24 eV, and without phonons nothing is absorbed between the two.", "The transition across r²SCAN+U's least direct gap is weak: its Kane energy 2|p|²/m is 0.01 eV, as a mean over polarisations. That is summed over the 2 transitions within about 0.03 eV of the lowest. The first transition at that point whose mean Kane energy is 1 eV or more lies 0.76 eV higher.", "The polarisations' onsets lie close together: their spread, from where one reaches 1 per μm to where all do, is 0.05 eV.", "Up to 10 eV, the mean ε₂, smoothed by 0.1 eV, has peaks of 3.3 at 4.1 eV, 7.0 at 5.1 eV and 6.3 at 6.4 eV."]}, "run_times": {"this_property": ["HSE06 single point with band energies (36 atoms, 16 k-points, bands at 5 k-points, spin-polarised): 84 s on 32 vCPUs (AMD EPYC).", "r²SCAN+U single point with independent-particle optics (36 atoms, 96 k-points, 345 bands, k·p interpolation between the k-points, spin-polarised): 7.5 min on 16 vCPUs (AMD EPYC).", "r²SCAN+U single point with independent-particle optics (36 atoms, 96 k-points, 1 k-point for the optics, 138 empty bands, spin-polarised): 3.0 min on 16 vCPUs (AMD EPYC).", "Together these used 3.5 vCPU-hours."]}}